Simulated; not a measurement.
{"formula": "Cu2ZnGeTe4", "space_group": "I-42m", "property": "Bader charges", "method": {"name": "r²SCAN+rVV10, with Bader's analysis of the density", "program": "our DFT code", "known_error": "In our tests on over 100 crystals, our DFT code's and VASP's mean charges of an element differed by 0.01 e in the median, and by about 0.3 e at most, in perchlorates, where our DFT code's match a calculation with all the electrons."}, "notes": ["A Bader charge is not an oxidation state: in a salt it's usually smaller, and in an alloy it also counts how the atoms share the space.", "Our own script averages the atoms' charges, and gives any maximum of the density on a bond between two like atoms of a non-metal or metalloid to those atoms.", "Electrons between the atoms, as in an electride, count as an atom's unless the density has a maximum there.", "The values leave out spin–orbit coupling.", "The remaining notes are on the crystal's structure and ground state.", "r²SCAN+rVV10 puts Cu's and Ag's filled d levels too high, so such a compound's gap is typically 0.6 to 1.1 eV too narrow, and can close."], "structure": {"cell": {"a": 5.996, "c": 11.911}, "sites": [["Cu", "4d", 0, 0.5, 0.25], ["Zn", "2a", 0, 0, 0], ["Ge", "2b", 0, 0, 0.5], ["Te", "8i", 0.2487, 0.2487, 0.3674]], "relaxed_in": "r²SCAN+rVV10", "starting_structure": "a calculated one from the Materials Project"}, "values": {"mean_charges_e": {"Cu": 0.19, "Zn": 0.56, "Ge": 0.43, "Te": -0.34}, "mean_basin_volumes_Å3": {"Cu": 16.6, "Zn": 17.2, "Ge": 21.1, "Te": 35.6}}, "ground_state": {"method": "r²SCAN+rVV10", "program": "our DFT code", "energy_above_hull_meV_per_atom": 14, "magnetic_order": "none"}, "run_times": {"this_property": ["Our DFT code, r²SCAN+rVV10 single point with Bader charges (8 atoms, 432 k-points): 22 s on 4 vCPUs (AMD EPYC)."]}}